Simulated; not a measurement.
{"formula": "CrMnGaC", "space_group": "P6_3mc", "property": "optical response and colour of a metal", "method": {"name": "r²SCAN", "program": "dft", "known_error": "In our tests on 21 metals, its reflectance near 633 nm missed the measured one by 4 percentage points in the median, but by 19 to 28 in copper, TiN and AuAl₂, and in an earlier test by 38 in VN."}, "notes": ["The spectrum is that of independent particles, without local fields or spin–orbit coupling. The free electrons' damping isn't calculated, but taken as 0.1 eV. The transitions between bands are smeared by 0.1 eV, and their lifetimes, which would smooth peaks and dips, are left out.", "A reflectance is a flat surface's at normal incidence, and the colour is that of its mirror reflection in daylight. They and ε are means over polarisations. The film is free-standing and has that mean ε, and the sunlight is AM1.5G. The sphere is far smaller than the wavelength, and a value for a range is a mean over photon energy.", "These are the figures of the magnetic order that is given, and can change much with that order. The plasma energy and colour can be far off if the moments are false.", "The remaining notes are on the crystal's structure and ground state.", "r²SCAN puts the magnetic metals Cr, Fe and Co too low in energy beside many of their compounds, so one that has been made can seem unstable, most of all where that element is among its competing phases.", "r²SCAN can give a metal moments that are too large, or that the real one lacks, and can choose the wrong order."], "caution": "Some of these results are doubtful; see the notes after them.", "structure": {"cell": {"a": 2.943, "c": 12.312}, "sites": [["Cr", "2b", "1/3", "2/3", 0], ["Mn", "2b", "1/3", "2/3", 0.3312], ["Ga", "2b", "1/3", "2/3", 0.6639], ["C", "2a", 0, 0, 0.4215]], "relaxed_in": "r²SCAN", "starting_structure": "a calculated one from the Open Quantum Materials Database"}, "values": {"unscreened_plasma_energy_of_free_electrons_eV": null, "polarisation_of_plasmon_and_onset": "none, as they are those of the mean ε", "lowest_plasmon_eV": null, "interband_onset_eV": null, "reflectance_percent": {"450 nm": 49, "550 nm": 48, "633 nm": 55, "650 nm": 54}, "permittivity_at_633_nm": {"ε1": 6.4, "ε2": 27}, "interband_ε2": {"0.5 eV": 34, "0.75 eV": 48, "1 eV": 41, "1.25 eV": 28, "1.5 eV": 23, "2 eV": 27, "3 eV": 15, "5 eV": 15}, "colour_CIELAB": {"L*": 77, "a*": 4, "b*": 2, "C*": 5}, "sunlight_absorbed_by_an_opaque_piece_percent": 46, "daylight_through_a_10_nm_film_percent": 22, "width_of_hyperbolic_range_eV": 0.0, "absorption_of_a_small_sphere_in_water_um2_per_um3": {"400 to 700 nm": 13, "700 to 1350 nm": 4.2}, "mean_interband_ε2_from_800_to_2500_nm": 36}, "ground_state": {"method": "r²SCAN", "program": "dft", "energy_above_hull_meV_per_atom": 14, "magnetic_order": "antiferromagnetic"}, "notes_on_the_results": {"notes": ["In this method it is a semimetal, whose few free carriers depend on how the Fermi level is smeared. Their plasma energy comes out about 1.3 eV (1.4 across c and 1.0 along c), which is too rough to count as a value, and the plasmon gets none either.", "Up to 8 eV, the mean ε₂ of the transitions between bands has local peaks of 52 at 0.8 eV and 15 at 5.0 eV. It is already over 1 at 0.3 eV, the lowest energy that is looked at, so no onset is given.", "At 633 nm, depending on the polarisation, it reflects 54% across c and 59% along c, a contrast of 5 points.", "Between 0.5 and 5 eV, a small sphere of it in water absorbs with its most prominent peak at 3.68 eV, where its cross-section for each volume is 26 μm² per μm³ and ε is 2.0 + 10i for the polarisation that absorbs most. By 5 eV that cross-section has risen further, to 33. The sphere's plasmon needs ε₁ near −3.5 and a small ε₂.", "From 5.31 eV to 5.58 eV, ε₁ is negative for one polarisation and positive for another, and that is the widest of several such stretches. But to count as hyperbolic it has to be larger in size than ε₂ in both, and no such range is 0.05 eV wide. Within that stretch it comes nearest at 5.48 eV, where ε is −2.8 + 11i across c and 1.2 + 14i along c."]}, "run_times": {"this_property": ["r²SCAN single point with independent-particle optics (8 atoms, 1,156 k-points, 98 bands, k·p interpolation between the k-points, spin-polarised): 54 s on 16 vCPUs (AMD EPYC)."]}}